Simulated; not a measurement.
{"formula": "SbPO4", "space_group": "Pnma", "property": "orbital make-up of the electronic states", "method": {"name": "r²SCAN+rVV10, with Löwdin's projections of the states", "program": "our DFT code", "known_error": "In our tests on 61 crystals, our DFT code and VASP agreed within 0.05 eV on a centre and 1 point on a share nine times in ten, but another choice of orbitals often changes a share by 10 to 60% of itself, and typically moves a centre by 0.1 eV, or by 0.3 for an early metal's d and 0.7 for a metal's p."}, "notes": ["Our DFT code projects the states on free atoms' orbitals, made orthogonal by Löwdin's method, and our own script averages over energy, so counts and shares are approximate.", "A shell's centre is the mean energy of the middle 80% of its filled states, over all its element's atoms, and its marks are the means around their 10% and 90% points. Its count includes its share of the bonds, so a formally empty shell has one too.", "What a shell has below the lowest energy that is counted, as in the 2s bands of N, O and F, is left out, so its count can be short.", "Energies are from the valence-band top, and states are counted down to −12 eV, or −17 for Sb 5s. A shell may have gaps between its marks, so its centre is a mean and needn't be a level. Weight in a distant band can pull a mark far out, and the centre too.", "The shares of the highest filled and the lowest empty state are means over any states that are degenerate with them. Those within 0.3 eV can differ, since a flatter band nearby can outweigh that state.", "The rest of the states lies in shells that aren't named, such as most elements' outer s, or in no orbital, as between the atoms.", "These states are calculated without spin–orbit coupling, which would split Sb 5p.", "The remaining notes are on the crystal's structure and ground state.", "The gap in r²SCAN+rVV10 is typically 20 to 30% too narrow, by our tests."], "caution": "The crystal's structure or ground state is in some doubt; see the notes after the results.", "structure": {"cell": {"a": 9.397, "b": 6.722, "c": 5.084}, "sites": [["Sb", "4c", 0.157, 0.25, 0.3353], ["P", "4c", 0.3884, 0.25, 0.8015], ["O", "4c", 0.0529, 0.25, 0.6938], ["O", "4c", 0.3493, 0.25, 0.5046], ["O", "8d", 0.1711, 0.5673, 0.4435]], "relaxed_in": "r²SCAN+rVV10", "starting_structure": "a calculated one from the Materials Project"}, "values": {"filled_shells": {"Sb 5s": {"electrons_per_atom": 1.7, "centre_eV": -5.89, "lower_mark_eV": -10.4, "upper_mark_eV": -0.5}, "Sb 5p": {"electrons_per_atom": 1.4, "centre_eV": -4.39, "lower_mark_eV": -7.7, "upper_mark_eV": -0.7}, "P 3p": {"electrons_per_atom": 1.1, "centre_eV": -5.83, "lower_mark_eV": -8.0, "upper_mark_eV": -3.5}, "O 2p": {"electrons_per_atom": 5.0, "centre_eV": -3.67, "lower_mark_eV": -7.7, "upper_mark_eV": -1.2}}, "shares_within_0.3_eV_of_the_valence_band_top_percent": {"O 2p": 60, "Sb 5s": 23, "Sb 5p": 14, "the rest": 2}, "shares_within_0.3_eV_of_the_conduction_band_bottom_percent": {"Sb 5p": 69, "O 2p": 9, "P 3p": 2, "Sb 5s": 1, "the rest": 18}, "shares_of_the_highest_filled_state_percent": {"O 2p": 61, "Sb 5s": 23, "Sb 5p": 14, "the rest": 2}, "shares_of_the_lowest_empty_state_percent": {"Sb 5p": 71, "O 2p": 8, "Sb 5s": 1, "P 3p": 1, "the rest": 20}}, "ground_state": {"method": "r²SCAN+rVV10", "program": "our DFT code", "energy_above_hull_meV_per_atom": 6, "magnetic_order": "none"}, "notes_on_the_results": {"notes": ["The remaining notes are on the crystal's structure and ground state.", "The crystal's relaxation moved far from the starting structure.", "The crystal's strongest bonds, judged by their lengths, formed layers before its relaxation, and now form a three-dimensional network.", "The crystal lies 6 meV per atom above another structure of this formula, one from the Materials Project in space group P2_1/m, whose strongest bonds, judged by their lengths, form layers."]}, "run_times": {"this_property": ["Our DFT code, r²SCAN+rVV10 single point with density of states (24 atoms, 60 k-points, 594-point k-mesh for the density of states): 45 s on 16 vCPUs (Intel Xeon)."]}}